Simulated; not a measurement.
{"formula": "Y3Pt2Ga9", "space_group": "Immm", "property": "Seebeck coefficient against doping and temperature", "of": {"carriers": "electrons"}, "method": {"name": "Boltzmann equation at a constant relaxation time, on r²SCAN's bands with spin–orbit coupling", "program": "The DFT code and BoltzTraP2 26.3.1", "known_error": "In our tests on six undoped semimetals at 300 K, it had the wrong sign in four, and missed the measured coefficients by 9 to 177 μV/K. In later tests with the DFT code on ScAs and WSi₂, whose bands overlap by over 1 eV, it had the right signs, and missed their small coefficients by up to 7 μV/K. Our only test on a doped crystal whose bands overlap by over 0.1 eV in r²SCAN was Cu₃SbSe₄, which is really a semiconductor, and there it missed measured coefficients by up to 340 μV/K."}, "notes": ["Each mass is that of one parabolic band with as many electrons and the same conductivity or Seebeck coefficient. Those are of the electrons alone, and count the undoped crystal's own among them. The Seebeck mass is null where no such band was found.", "The values without an axis are for grains of all orientations side by side.", "While one sign of carrier conducts, the coefficient depends on how the relaxation time changes with energy, and not on its length. The second set of values has scattering in proportion to the density of states, which in doped crystals missed measurements by more, nearly always falling short, and sometimes had the wrong sign. Among undoped semimetals it had the measured sign in CoSi, NbP, NbAs, TaAs and ScAs, but on r²SCAN's bands not in Fe₂VAl.", "Doping only moves the Fermi level in the static crystal's bands, which is crude at 10²¹ per cm³. Phonon drag and polarons are left out, and whether the crystal can be so doped or so heated isn't calculated."], "caution": "Some of these results are doubtful; see the notes after them.", "structure": {"cell": {"a": 4.184, "b": 9.99, "c": 12.248}, "sites": [["Y", "2a", 0, 0, 0], ["Y", "4i", 0, 0, 0.3233], ["Pt", "4h", 0, 0.2287, 0.5], ["Ga", "2d", 0.5, 0, 0.5], ["Ga", "8l", 0, 0.2794, 0.1292], ["Ga", "8l", 0, 0.3748, 0.3312]], "relaxed_in": "r²SCAN", "starting_structure": "a calculated one from the Materials Project"}, "values": {"seebeck_coefficient_microvolt_per_K": null}, "ground_state": {"method": "r²SCAN", "program": "dft", "energy_above_hull_meV_per_atom": 11, "magnetic_order": "none"}, "notes_on_the_results": {"notes": ["The interpolation misses further points by about 21 meV and puts a band edge 60 meV beyond every calculated level, which is more than our check allows. So the figures are only a guide, and aren't counted as this crystal's values.", "The undoped crystal's own electrons and holes change the coefficient by 10 μV/K or more up to 10²¹ per cm³ at 300 K, up to 10²¹ at 600 K and up to 10²¹ at 900 K, and the second set's often at heavier doping and lower temperature too. Those values, of which some even have their sign reversed, hang on the overlap, and on giving electrons and holes the same relaxation time.", "The bands have an overlap of 1.60 eV, against an overlap of 1.61 eV without spin–orbit coupling. A narrow gap or an overlap can change much with the method, and these results with it.", "Within 0.3 eV of their bottom, the conduction bands have minima at a point near k = (0.41, 0.11, 1) (4 valleys), at the zone-boundary point k = (0.5, 0, 0.5) (2 valleys, 0.01 eV higher) and at a point near k = (0.51, 0, 0.01) (2 valleys, 0.18 eV higher). Here k is in the reciprocal axes of the conventional cell. Valleys with a barrier of under 15 meV between them count as one.", "BoltzTraP2 interpolated the bands from 709 k-points that symmetry leaves distinct, and misses further points in and around the overlap by about 21 meV.", "If the real crystal has a gap, even HSE06 may leave it too narrow or closed, since the structure was relaxed without one, which can move the bonds that set it.", "The undoped values hang on the overlap, and the coefficient above all on the assumption that electrons and holes have the same relaxation time.", "The highest power factor is sought among the dopings of 10¹⁷ to 10²¹ per cm³ that give the coefficient the carriers' own sign, and leave the Fermi level within 0.5 eV of the overlap. At 300, 600 and 900 K it is still rising at one of those limits. At 300, 600 and 900 K its coefficient is under 100 μV/K in size, so the carriers' own conduction of heat would leave a poor thermoelectric."]}, "run_times": {"this_property": ["r²SCAN+SOC single point with band energies, 6 runs (14 atoms, 288 k-points): from 51 s (bands at 30 k-points) to 99 s (bands at 194 k-points) on 16 vCPUs (AMD EPYC), summing to 8.0 min.", "BoltzTraP2, band interpolation and Boltzmann transport (14 atoms, 15 bands, 709 irreducible k-points): 15 s on 4 vCPUs (AMD EPYC).", "BoltzTraP2, band interpolation and search for valleys (14 atoms, 15 bands, 709 irreducible k-points): 11 s on 4 vCPUs (AMD EPYC).", "Together these used 2.2 vCPU-hours."]}}